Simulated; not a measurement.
{"material": "amorphous MgSiO₃ on Si", "family": "amorphous insulators on silicon, germanium and other cubic channels", "design": {"channel": "Si", "host": "Mg", "guest": "Si", "share": 0.5, "nitrogen": 0}, "what": "one periodic stack of amorphous MgSiO₃ and Si(001), with two interfaces", "formula": "Mg27O97Si115", "method": "A stack is periodic, with two abrupt interfaces on Si(001), and has no native oxide, interlayer, hydrogen or fixed charge. The insulator has just enough extra anions to take the electrons of the faces' cut bonds. The insulator was melted and quenched between the faces by the learned potential PET-MAD, with every mass set to 25 u, under restraints that keep the channel whole, its back bonds free of anions, the anions apart and the film unpolarised. Then r²SCAN relaxed it for up to about eight steps at one k-point, with the channel's inner planes held, and lined up the two sides by the potentials at their atoms. The insulator's edges are medians over 6 cells of the glass alone, which PET-MAD quenched and r²SCAN relaxed. They are from PBE0 with 1/ε∞ of exact exchange, in one snapshot of PET-MAD's zero-point and 300 K vibrations. The channel's edges are HSE06's at r²SCAN's lattice, with the valence edge raised as spin–orbit coupling raises r²SCAN's. The code is our DFT code, but for the channel's lattice and spin–orbit shift and the glass's ε∞, which are VASP's.", "check_against_measurements": {"summary": "This method failed its check, against internal photoemission from one group on 12 channels and photoemission from seven groups on silicon. Between channels, a change in the insulator's conduction edge over the channel's valence edge was 0.68 eV off (root mean square), where 0.5 was allowed and predicting no change gives 0.70. A change of insulator was 0.69 eV off for electrons, against 0.64, and 0.87 for holes, against 0.92. Without silica, both were about twice as far off as predicting no change. Against internal photoemission, the conduction edges of insulators other than silica lay 0.5 eV too low on silicon, on average, and 0.5 eV too high on germanium. Barriers for holes were 0.7 eV too high on average, and Al₂O₃'s and HfO₂'s on silicon 0.9 to 2.3 eV too high. Nine of the alloy channels weren't compared, SiGe among them. The channel's gap, which the barrier for electrons subtracts, is unchecked, as are the density, the permittivity and the bonds.", "properties": {}}, "caveats": ["The potential feels no long-range field, and it sets where the ions near the interface end up, and so the interface's dipole. Melting eight pairs again in r²SCAN moved their mean barriers by up to 0.7 eV, and the standard errors leave that out.", "A stack has a gap if r²SCAN gives it over 0.3 eV at its one k-point. The others are averaged in, and the mean is unsound if they are the majority.", "By our own rule, a cell is partly crystallised if its cations' strongest Bragg peak is over half a perfect crystal's. Glassy ones have 0.15 to 0.4 of it, and some lie between.", "The hybrid's gaps of these glasses can miss those of real films by about 2 eV either way. Silica's is 9.9 eV against a measured 8.9 (Afanas'ev and Stesmans, 2000)."], "against_photoemission": "This very pair wasn't compared. In the check's Si₀.₆Hf₀.₄O₂ on Si, the insulator's conduction edge over the channel's valence edge is 0.28 eV above one group's measured value, and the barrier for holes is 1.22 eV above one group's measured value. In the check's MgO on Si, the insulator's conduction edge over the channel's valence edge is 0.80 eV below one group's measured value, and the barrier for holes is 0.31 eV above what follows from that group's gap of the insulator. In the check's SiO₂ on Si, the insulator's conduction edge over the channel's valence edge is 0.11 eV below the median of 3 series of measurements (whose values span 0.2 eV), and the barrier for holes is 1.13 eV above the median of 5 series of measurements (whose values span 0.5 eV). This design may miss by another amount.", "this_stack": {"electron_barrier_ev": 1.635, "hole_barrier_ev": 5.108, "r2scan_gap_at_one_k_point_ev": 1.197}, "mean_of_all_stacks": {"electron_barrier_ev": 2.163, "hole_barrier_ev": 4.581, "percent_with_a_gap": 90.0}, "partly_crystallised": false, "strongest_bragg_peak_of_the_cations": 0.179, "mean_atom_of_the_channel_faces": {"bonds_to_insulator_anions": 2.0, "bonds_to_insulator_cations": 0.0, "bonds_along_the_face": 0.0, "share_with_under_four_bonds": 0.0}, "largest_force_left_ev_angstrom": 0.073, "quench_ps": 13.8, "structure_from_learned_potential": {"lattice_angstrom": [[10.88, 0.0, 0.0], [0.0, 10.88, 0.0], [0.0, 0.0, 32.739]], "sites_fractional": [["Si", 0.0346, 0.0078, 0.4152], ["Si", 0.24, 0.2242, 0.4184], ["Si", 0.0067, 0.5341, 0.4236], ["Si", 0.3049, 0.8022, 0.4218], ["Si", 0.5081, 0.0067, 0.4056], ["Si", 0.7094, 0.2118, 0.4175], ["Si", 0.5285, 0.5255, 0.411], ["Si", 0.7418, 0.7232, 0.4144], ["Si", 0.1322, 0.3891, 0.3819], ["Si", 0.3722, 0.1297, 0.3698], ["Si", 0.1447, 0.8737, 0.3743], ["Si", 0.3812, 0.64, 0.3762], ["Si", 0.626, 0.3685, 0.374], ["Si", 0.8782, 0.1229, 0.3794], ["Si", 0.6391, 0.8722, 0.3727], ["Si", 0.8771, 0.6162, 0.3722], ["Si", 0.0027, 0.2584, 0.3372], ["Si", 0.2512, 0.0009, 0.3301], ["Si", 0.0044, 0.7508, 0.334], ["Si", 0.2548, 0.5048, 0.3353], ["Si", 0.4995, 0.254, 0.3309], ["Si", 0.7593, 0.0034, 0.3329], ["Si", 0.5052, 0.7539, 0.3318], ["Si", 0.7498, 0.4948, 0.3317], ["Si", 0.125, 0.125, 0.2908], ["Si", 0.375, 0.375, 0.2908], ["Si", 0.125, 0.625, 0.2908], ["Si", 0.375, 0.875, 0.2908], ["Si", 0.625, 0.125, 0.2908], ["Si", 0.875, 0.375, 0.2908], ["Si", 0.625, 0.625, 0.2908], ["Si", 0.875, 0.875, 0.2908], ["Si", 0.0, 0.0, 0.2492], ["Si", 0.25, 0.25, 0.2492], ["Si", 0.0, 0.5, 0.2492], ["Si", 0.25, 0.75, 0.2492], ["Si", 0.5, 0.0, 0.2492], ["Si", 0.75, 0.25, 0.2492], ["Si", 0.5, 0.5, 0.2492], ["Si", 0.75, 0.75, 0.2492], ["Si", 0.125, 0.375, 0.2077], ["Si", 0.375, 0.125, 0.2077], ["Si", 0.125, 0.875, 0.2077], ["Si", 0.375, 0.625, 0.2077], ["Si", 0.625, 0.375, 0.2077], ["Si", 0.875, 0.125, 0.2077], ["Si", 0.625, 0.875, 0.2077], ["Si", 0.875, 0.625, 0.2077], ["Si", 0.0, 0.25, 0.1662], ["Si", 0.25, 0.0, 0.1662], ["Si", 0.0, 0.75, 0.1662], ["Si", 0.25, 0.5, 0.1662], ["Si", 0.5, 0.25, 0.1662], ["Si", 0.75, 0.0, 0.1662], ["Si", 0.5, 0.75, 0.1662], ["Si", 0.75, 0.5, 0.1662], ["Si", 0.125, 0.125, 0.1246], ["Si", 0.375, 0.375, 0.1246], ["Si", 0.125, 0.625, 0.1246], ["Si", 0.375, 0.875, 0.1246], ["Si", 0.625, 0.125, 0.1246], ["Si", 0.875, 0.375, 0.1246], ["Si", 0.625, 0.625, 0.1246], ["Si", 0.875, 0.875, 0.1246], ["Si", 0.9928, 0.0055, 0.0812], ["Si", 0.2478, 0.2497, 0.0831], ["Si", 0.9959, 0.5015, 0.0847], ["Si", 0.2506, 0.7501, 0.0834], ["Si", 0.495, 0.0005, 0.0818], ["Si", 0.7528, 0.2473, 0.0815], ["Si", 0.5005, 0.5007, 0.0825], ["Si", 0.7437, 0.7545, 0.0817], ["Si", 0.1187, 0.3743, 0.0441], ["Si", 0.3601, 0.1205, 0.0396], ["Si", 0.1137, 0.8691, 0.0436], ["Si", 0.3811, 0.63, 0.0407], ["Si", 0.6183, 0.3683, 0.0415], ["Si", 0.8759, 0.1292, 0.0346], ["Si", 0.6203, 0.8795, 0.038], ["Si", 0.8629, 0.6183, 0.0432], ["Si", 0.9833, 0.2886, 0.9943], ["Si", 0.2428, 0.9747, 0.9998], ["Si", 0.0159, 0.7134, 0.0058], ["Si", 0.2324, 0.5161, 0.007], ["Si", 0.5091, 0.2238, 0.0012], ["Si", 0.7225, 0.0225, 0.9947], ["Si", 0.4684, 0.7813, 0.9957], ["Si", 0.757, 0.4775, 0.0006], ["Si", 0.4782, 0.363, 0.8049], ["Mg", 0.7867, 0.3079, 0.7275], ["O", 0.5592, 0.6677, 0.7281], ["O", 0.2268, 0.9749, 0.698], ["O", 0.5271, 0.895, 0.8824], ["O", 0.5424, 0.0644, 0.6142], ["O", 0.7123, 0.1283, 0.871], ["Si", 0.3119, 0.0178, 0.562], ["O", 0.8122, 0.3475, 0.6669], ["O", 0.3942, 0.6794, 0.8741], ["Si", 0.2333, 0.3902, 0.6344], ["Mg", 0.0619, 0.8548, 0.5605], ["Si", 0.1704, 0.0814, 0.8269], ["O", 0.9852, 0.7679, 0.5164], ["Si", 0.0082, 0.7014, 0.9151], ["O", 0.6122, 0.2405, 0.5248], ["Mg", 0.8299, 0.7802, 0.7736], ["Si", 0.7267, 0.8342, 0.5704], ["Mg", 0.2979, 0.8376, 0.7792], ["O", 0.2998, 0.8561, 0.9061], ["O", 0.199, 0.9614, 0.5355], ["O", 0.6971, 0.53, 0.9583], ["O", 0.9202, 0.9389, 0.7384], ["Si", 0.6874, 0.5937, 0.7146], ["Mg", 0.4325, 0.263, 0.5058], ["O", 0.7832, 0.3294, 0.8271], ["O", 0.4778, 0.4681, 0.4549], ["Si", 0.1225, 0.6316, 0.7714], ["O", 0.036, 0.6744, 0.4411], ["O", 0.3412, 0.4168, 0.8246], ["O", 0.0784, 0.8243, 0.8961], ["O", 0.1107, 0.5958, 0.9068], ["O", 0.099, 0.2213, 0.5266], ["Si", 0.3676, 0.5165, 0.5687], ["O", 0.4074, 0.9015, 0.5735], ["O", 0.6629, 0.6086, 0.883], ["Mg", 0.6165, 0.6296, 0.6108], ["O", 0.3582, 0.8827, 0.9915], ["Si", 0.8842, 0.0041, 0.616], ["O", 0.8384, 0.3566, 0.5313], ["Si", 0.5382, 0.7925, 0.7538], ["Si", 0.5004, 0.9204, 0.6128], ["O", 0.548, 0.4949, 0.8062], ["Si", 0.8817, 0.0424, 0.7053], ["O", 0.0536, 0.2873, 0.952], ["O", 0.3075, 0.2413, 0.4621], ["Si", 0.7154, 0.3296, 0.5053], ["O", 0.9422, 0.3201, 0.7591], ["O", 0.1596, 0.8264, 0.6095], ["O", 0.2786, 0.4611, 0.9623], ["Si", 0.7716, 0.6923, 0.8616], ["O", 0.4956, 0.6673, 0.5089], ["O", 0.4438, 0.5954, 0.6023], ["Si", 0.6916, 0.4066, 0.6441], ["Si", 0.2478, 0.3262, 0.8503], ["O", 0.8718, 0.9519, 0.6636], ["Mg", 0.7256, 0.4855, 0.8006], ["Si", 0.3753, 0.9677, 0.6945], ["O", 0.8666, 0.3831, 0.9883], ["Si", 0.9625, 0.7789, 0.4689], ["O", 0.6005, 0.109, 0.4295], ["O", 0.6342, 0.6234, 0.427], ["O", 0.1584, 0.0316, 0.8737], ["O", 0.0665, 0.4365, 0.7011], ["Mg", 0.9385, 0.7831, 0.702], ["Mg", 0.6517, 0.1031, 0.5624], ["O", 0.0053, 0.7164, 0.7646], ["O", 0.1338, 0.1139, 0.4347], ["O", 0.8642, 0.8803, 0.588], ["O", 0.4369, 0.4434, 0.5305], ["O", 0.7896, 0.699, 0.7181], ["O", 0.7054, 0.4652, 0.5995], ["O", 0.1988, 0.6281, 0.7267], ["O", 0.8155, 0.763, 0.4558], ["O", 0.2727, 0.0908, 0.6047], ["Mg", 0.2033, 0.1138, 0.4957], ["O", 0.9709, 0.4466, 0.4603], ["Mg", 0.1059, 0.0798, 0.7466], ["O", 0.0244, 0.668, 0.6703], ["O", 0.2626, 0.7648, 0.4659], ["O", 0.5869, 0.2991, 0.6464], ["O", 0.545, 0.2751, 0.8386], ["O", 0.1711, 0.9944, 0.9551], ["Mg", 0.6992, 0.9748, 0.8991], ["O", 0.9947, 0.9215, 0.4538], ["O", 0.4908, 0.7488, 0.9471], ["O", 0.3083, 0.3951, 0.5914], ["Mg", 0.5954, 0.871, 0.8281], ["O", 0.0436, 0.1292, 0.8077], ["O", 0.6195, 0.8274, 0.6111], ["O", 0.2189, 0.9873, 0.7918], ["O", 0.2931, 0.3434, 0.8985], ["O", 0.6563, 0.5428, 0.6678], ["O", 0.7809, 0.1073, 0.6085], ["O", 0.7611, 0.9619, 0.953], ["O", 0.1029, 0.484, 0.7794], ["Mg", 0.3489, 0.2529, 0.722], ["O", 0.7589, 0.1271, 0.7087], ["O", 0.6573, 0.8628, 0.7708], ["Si", 0.5206, 0.5301, 0.4982], ["Mg", 0.7824, 0.5247, 0.5503], ["Si", 0.3832, 0.3908, 0.9352], ["Mg", 0.3375, 0.7454, 0.517], ["Mg", 0.9843, 0.2943, 0.6662], ["O", 0.2666, 0.6177, 0.5548], ["O", 0.4618, 0.3031, 0.7616], ["Si", 0.0773, 0.3704, 0.7476], ["O", 0.7199, 0.4719, 0.7409], ["O", 0.9654, 0.7428, 0.9599], ["O", 0.7328, 0.6888, 0.5643], ["O", 0.2197, 0.6857, 0.8063], ["O", 0.2157, 0.5377, 0.6489], ["Si", 0.4386, 0.7941, 0.9026], ["O", 0.2725, 0.1911, 0.8322], ["Mg", 0.958, 0.2812, 0.8207], ["O", 0.6134, 0.1264, 0.986], ["O", 0.7863, 0.6474, 0.8147], ["O", 0.3144, 0.3147, 0.6663], ["O", 0.3719, 0.1182, 0.5322], ["Mg", 0.1622, 0.9751, 0.64], ["Si", 0.6366, 0.4951, 0.9144], ["Mg", 0.4167, 0.6043, 0.8213], ["O", 0.4105, 0.9137, 0.4295], ["O", 0.1031, 0.3562, 0.8552], ["O", 0.4616, 0.7682, 0.7967], ["O", 0.1278, 0.6176, 0.995], ["O", 0.0217, 0.0533, 0.6088], ["O", 0.4435, 0.2792, 0.9599], ["O", 0.432, 0.1044, 0.6922], ["Mg", 0.1144, 0.1896, 0.583], ["O", 0.7465, 0.838, 0.8591], ["O", 0.6855, 0.364, 0.8983], ["Mg", 0.2651, 0.691, 0.6118], ["O", 0.7521, 0.2767, 0.4605], ["Mg", 0.4234, 0.1979, 0.6372], ["O", 0.4189, 0.8882, 0.6534], ["Mg", 0.9924, 0.3332, 0.5024], ["Si", 0.1211, 0.5756, 0.687], ["Si", 0.1748, 0.9353, 0.9099], ["O", 0.104, 0.3226, 0.6241], ["Mg", 0.1136, 0.411, 0.9155], ["O", 0.488, 0.4832, 0.92], ["Mg", 0.2153, 0.6985, 0.8702], ["Si", 0.6835, 0.266, 0.8592], ["O", 0.6744, 0.9392, 0.5424], ["O", 0.4272, 0.8797, 0.7326], ["Mg", 0.6712, 0.1427, 0.6559], ["O", 0.9976, 0.1354, 0.6978], ["O", 0.6616, 0.4752, 0.5051], ["O", 0.8922, 0.6636, 0.8884], ["O", 0.1784, 0.2624, 0.7447]]}, "structure_after_r2scan": {"lattice_angstrom": [[10.88, 0.0, 0.0], [0.0, 10.88, 0.0], [0.0, 0.0, 32.739]], "sites_fractional": [["Si", 0.0331, 0.0082, 0.4147], ["Si", 0.2389, 0.2241, 0.4176], ["Si", 0.0064, 0.5335, 0.4228], ["Si", 0.3037, 0.8029, 0.4204], ["Si", 0.5059, 0.0074, 0.4053], ["Si", 0.7082, 0.2112, 0.4168], ["Si", 0.5305, 0.5247, 0.4107], ["Si", 0.7413, 0.7239, 0.4137], ["Si", 0.1328, 0.3903, 0.3822], ["Si", 0.3705, 0.1297, 0.3693], ["Si", 0.1435, 0.8745, 0.3741], ["Si", 0.382, 0.6395, 0.3767], ["Si", 0.6261, 0.3678, 0.3736], ["Si", 0.8766, 0.1223, 0.3793], ["Si", 0.6377, 0.8729, 0.373], ["Si", 0.8763, 0.6163, 0.3722], ["Si", 0.0029, 0.2585, 0.3373], ["Si", 0.2506, 0.0004, 0.3296], ["Si", 0.0042, 0.7505, 0.3336], ["Si", 0.2552, 0.5049, 0.3352], ["Si", 0.499, 0.2534, 0.3306], ["Si", 0.7579, 0.0026, 0.3326], ["Si", 0.5053, 0.7536, 0.3318], ["Si", 0.7498, 0.4953, 0.3314], ["Si", 0.125, 0.125, 0.2908], ["Si", 0.375, 0.375, 0.2908], ["Si", 0.125, 0.625, 0.2908], ["Si", 0.375, 0.875, 0.2908], ["Si", 0.625, 0.125, 0.2908], ["Si", 0.875, 0.375, 0.2908], ["Si", 0.625, 0.625, 0.2908], ["Si", 0.875, 0.875, 0.2908], ["Si", 0.0, 0.0, 0.2492], ["Si", 0.25, 0.25, 0.2492], ["Si", 0.0, 0.5, 0.2492], ["Si", 0.25, 0.75, 0.2492], ["Si", 0.5, 0.0, 0.2492], ["Si", 0.75, 0.25, 0.2492], ["Si", 0.5, 0.5, 0.2492], ["Si", 0.75, 0.75, 0.2492], ["Si", 0.125, 0.375, 0.2077], ["Si", 0.375, 0.125, 0.2077], ["Si", 0.125, 0.875, 0.2077], ["Si", 0.375, 0.625, 0.2077], ["Si", 0.625, 0.375, 0.2077], ["Si", 0.875, 0.125, 0.2077], ["Si", 0.625, 0.875, 0.2077], ["Si", 0.875, 0.625, 0.2077], ["Si", 0.0, 0.25, 0.1662], ["Si", 0.25, 0.0, 0.1662], ["Si", 0.0, 0.75, 0.1662], ["Si", 0.25, 0.5, 0.1662], ["Si", 0.5, 0.25, 0.1662], ["Si", 0.75, 0.0, 0.1662], ["Si", 0.5, 0.75, 0.1662], ["Si", 0.75, 0.5, 0.1662], ["Si", 0.125, 0.125, 0.1246], ["Si", 0.375, 0.375, 0.1246], ["Si", 0.125, 0.625, 0.1246], ["Si", 0.375, 0.875, 0.1246], ["Si", 0.625, 0.125, 0.1246], ["Si", 0.875, 0.375, 0.1246], ["Si", 0.625, 0.625, 0.1246], ["Si", 0.875, 0.875, 0.1246], ["Si", 0.9931, 0.0054, 0.0813], ["Si", 0.2477, 0.2503, 0.0832], ["Si", 0.9963, 0.5012, 0.0847], ["Si", 0.2501, 0.7505, 0.0834], ["Si", 0.4951, 0.9999, 0.0818], ["Si", 0.753, 0.2476, 0.0816], ["Si", 0.5006, 0.5008, 0.0826], ["Si", 0.7437, 0.7546, 0.082], ["Si", 0.1191, 0.3743, 0.044], ["Si", 0.3608, 0.1215, 0.0399], ["Si", 0.1132, 0.869, 0.0432], ["Si", 0.3812, 0.6306, 0.0407], ["Si", 0.6184, 0.3688, 0.0415], ["Si", 0.8762, 0.1299, 0.0346], ["Si", 0.6212, 0.8792, 0.0379], ["Si", 0.8626, 0.6185, 0.0434], ["Si", 0.9839, 0.2882, 0.995], ["Si", 0.2459, 0.9747, 0.0006], ["Si", 0.0154, 0.712, 0.0058], ["Si", 0.232, 0.5175, 0.0076], ["Si", 0.5104, 0.2233, 0.0015], ["Si", 0.7233, 0.0236, 0.9955], ["Si", 0.4688, 0.7818, 0.9965], ["Si", 0.7592, 0.4763, 0.0011], ["Si", 0.475, 0.3677, 0.8053], ["Mg", 0.7857, 0.3095, 0.7292], ["O", 0.5607, 0.6726, 0.7291], ["O", 0.229, 0.9716, 0.6967], ["O", 0.5242, 0.8987, 0.8837], ["O", 0.5458, 0.0675, 0.6143], ["O", 0.706, 0.1276, 0.8697], ["Si", 0.3158, 0.0186, 0.5616], ["O", 0.8115, 0.3488, 0.6683], ["O", 0.3975, 0.6807, 0.8743], ["Si", 0.233, 0.3892, 0.6345], ["Mg", 0.065, 0.8531, 0.5591], ["Si", 0.1713, 0.0845, 0.828], ["O", 0.984, 0.7674, 0.5158], ["Si", 0.0078, 0.703, 0.9151], ["O", 0.6152, 0.2398, 0.5245], ["Mg", 0.8302, 0.7856, 0.774], ["Si", 0.7302, 0.8344, 0.5706], ["Mg", 0.2987, 0.8435, 0.7799], ["O", 0.2974, 0.8511, 0.9069], ["O", 0.2007, 0.964, 0.5359], ["O", 0.6993, 0.5302, 0.9586], ["O", 0.9169, 0.9409, 0.7397], ["Si", 0.6877, 0.5967, 0.7153], ["Mg", 0.4369, 0.2595, 0.5033], ["O", 0.7789, 0.3301, 0.8267], ["O", 0.4807, 0.4654, 0.455], ["Si", 0.1254, 0.6347, 0.771], ["O", 0.0352, 0.6748, 0.4404], ["O", 0.338, 0.4214, 0.8247], ["O", 0.0761, 0.8283, 0.8974], ["O", 0.1109, 0.5976, 0.9069], ["O", 0.0983, 0.2182, 0.5265], ["Si", 0.371, 0.5119, 0.5684], ["O", 0.4118, 0.9041, 0.5738], ["O", 0.6665, 0.6065, 0.883], ["Mg", 0.619, 0.6303, 0.6104], ["O", 0.3602, 0.8838, 0.9899], ["Si", 0.8867, 0.0045, 0.6168], ["O", 0.8411, 0.354, 0.5313], ["Si", 0.5396, 0.7977, 0.7547], ["Si", 0.5047, 0.9232, 0.6128], ["O", 0.5454, 0.4992, 0.806], ["Si", 0.8789, 0.0434, 0.7063], ["O", 0.0537, 0.2843, 0.9521], ["O", 0.3076, 0.2386, 0.4615], ["Si", 0.7185, 0.3286, 0.5049], ["O", 0.9428, 0.3229, 0.7604], ["O", 0.1639, 0.8234, 0.6078], ["O", 0.2791, 0.4622, 0.9627], ["Si", 0.7713, 0.6949, 0.8617], ["O", 0.497, 0.6631, 0.5093], ["O", 0.4462, 0.5922, 0.6019], ["Si", 0.6924, 0.4093, 0.645], ["Si", 0.2466, 0.3304, 0.8512], ["O", 0.8721, 0.9537, 0.6645], ["Mg", 0.7228, 0.4897, 0.8016], ["Si", 0.3775, 0.9692, 0.6943], ["O", 0.8682, 0.3835, 0.9872], ["Si", 0.9623, 0.7793, 0.4681], ["O", 0.5974, 0.1108, 0.4297], ["O", 0.6351, 0.623, 0.4273], ["O", 0.1645, 0.031, 0.8742], ["O", 0.066, 0.4378, 0.7015], ["Mg", 0.9421, 0.7834, 0.7037], ["Mg", 0.6565, 0.1042, 0.5621], ["O", 0.0088, 0.7209, 0.7641], ["O", 0.1317, 0.1155, 0.434], ["O", 0.867, 0.8808, 0.589], ["O", 0.4408, 0.4387, 0.5306], ["O", 0.791, 0.7012, 0.7187], ["O", 0.7103, 0.4673, 0.6004], ["O", 0.2005, 0.6284, 0.7262], ["O", 0.8153, 0.7657, 0.455], ["O", 0.2758, 0.0909, 0.6046], ["Mg", 0.2041, 0.1133, 0.4951], ["O", 0.9708, 0.4481, 0.4605], ["Mg", 0.0999, 0.0883, 0.7491], ["O", 0.0247, 0.6693, 0.6704], ["O", 0.2605, 0.7648, 0.4647], ["O", 0.5873, 0.3023, 0.6468], ["O", 0.541, 0.2808, 0.8393], ["O", 0.1744, 0.9975, 0.9557], ["Mg", 0.697, 0.9773, 0.9007], ["O", 0.9967, 0.9225, 0.454], ["O", 0.4933, 0.7478, 0.9477], ["O", 0.3091, 0.3926, 0.5916], ["Mg", 0.5947, 0.8804, 0.8294], ["O", 0.0426, 0.1317, 0.8096], ["O", 0.6228, 0.829, 0.6112], ["O", 0.2191, 0.9931, 0.7919], ["O", 0.2946, 0.346, 0.8988], ["O", 0.6563, 0.5451, 0.6686], ["O", 0.7848, 0.1089, 0.609], ["O", 0.7645, 0.9646, 0.9535], ["O", 0.1036, 0.4881, 0.7796], ["Mg", 0.3487, 0.2543, 0.7222], ["O", 0.7559, 0.1277, 0.7094], ["O", 0.6582, 0.8687, 0.7717], ["Si", 0.5235, 0.5265, 0.4981], ["Mg", 0.7868, 0.5243, 0.5502], ["Si", 0.3841, 0.3918, 0.936], ["Mg", 0.3362, 0.7342, 0.5144], ["Mg", 0.9834, 0.2943, 0.6667], ["O", 0.2686, 0.6115, 0.5541], ["O", 0.46, 0.3065, 0.7622], ["Si", 0.077, 0.3737, 0.7483], ["O", 0.7191, 0.4749, 0.7417], ["O", 0.9607, 0.7387, 0.9598], ["O", 0.736, 0.6888, 0.5646], ["O", 0.2227, 0.6889, 0.8058], ["O", 0.2144, 0.5364, 0.6487], ["Si", 0.4391, 0.7945, 0.9037], ["O", 0.2716, 0.1957, 0.8328], ["Mg", 0.9561, 0.2843, 0.8224], ["O", 0.6134, 0.1264, 0.9852], ["O", 0.7838, 0.6525, 0.8144], ["O", 0.3143, 0.3148, 0.6665], ["O", 0.376, 0.1189, 0.532], ["Mg", 0.1673, 0.9706, 0.6387], ["Si", 0.6381, 0.4948, 0.9151], ["Mg", 0.4156, 0.6094, 0.8213], ["O", 0.4083, 0.9152, 0.4295], ["O", 0.102, 0.3595, 0.8562], ["O", 0.4623, 0.7738, 0.7974], ["O", 0.1271, 0.617, 0.9938], ["O", 0.0248, 0.0527, 0.6101], ["O", 0.4439, 0.2788, 0.9601], ["O", 0.4317, 0.1068, 0.6925], ["Mg", 0.1159, 0.188, 0.5828], ["O", 0.7437, 0.8401, 0.8603], ["O", 0.6866, 0.3635, 0.8986], ["Mg", 0.2672, 0.6869, 0.6106], ["O", 0.7531, 0.2763, 0.46], ["Mg", 0.4241, 0.1991, 0.637], ["O", 0.4258, 0.8906, 0.6539], ["Mg", 0.9927, 0.3289, 0.5007], ["Si", 0.1209, 0.5759, 0.6869], ["Si", 0.1759, 0.936, 0.9111], ["O", 0.1038, 0.3216, 0.6244], ["Mg", 0.1145, 0.4127, 0.9177], ["O", 0.4895, 0.4833, 0.9203], ["Mg", 0.218, 0.7001, 0.8718], ["Si", 0.6798, 0.2673, 0.8592], ["O", 0.6787, 0.9401, 0.5428], ["O", 0.4287, 0.8845, 0.7332], ["Mg", 0.673, 0.1462, 0.6558], ["O", 0.9939, 0.1381, 0.6997], ["O", 0.6647, 0.474, 0.5053], ["O", 0.8966, 0.6667, 0.8859], ["O", 0.1777, 0.2653, 0.7453]]}, "definitions": "The barrier for holes is the channel's valence edge less the insulator's, and that for electrons is the insulator's conduction edge less the channel's. By our own rule, the glass's valence edge passes over one filled level for every 20 anions, which in oxides usually puts it 0.2 to 0.7 eV under the highest, and with nitrogen can put it further. Its conduction edge passes over up to as many empty levels that are spread over fewer than ten atoms.", "run_times": ["r²SCAN and HSE06 on the channel's crystal in our DFT code (8 atoms): 26 s on 16 vCPUs (Intel Xeon).", "melt, quench and vibrations of the glass with PET-MAD, 6 runs (120 atoms): 3,242 to 4,259 s each on 4 vCPUs (AMD EPYC).", "r²SCAN relaxation of the glass in our DFT code, 6 runs (120 atoms): 161 to 710 s each on 16 vCPUs (Intel Xeon).", "levels of the glass in our DFT code, once with HSE06 and twice with dielectric-dependent PBE0, 6 runs (120 atoms): 285 to 844 s each on 16 vCPUs (AMD EPYC, Intel Xeon).", "melt and quench of the insulator on the channel with PET-MAD, 10 runs (239 atoms): 535 to 1,607 s each on 16 vCPUs (AMD EPYC, Intel Xeon).", "r²SCAN relaxation of the stack in our DFT code, 10 runs (239 atoms): 102 to 289 s each on 16 vCPUs (AMD EPYC, Intel Xeon)."]}